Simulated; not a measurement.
{"formula": "Ba2Mo3O10", "space_group": "C2/m", "property": "phonon spectrum", "method": {"name": "harmonic phonons by finite displacements in r²SCAN+U", "program": "The DFT code for the forces and phonopy 4.13 for the interpolation, with our own scripts for the force constants and sums", "known_error": "In our tests of r²SCAN on magnetic insulators, mostly with a U, the highest optical frequency at Γ, without any longitudinal shift, was typically 1% from the measured one and at worst 35% (17 crystals), and the entropy, which lacks the spins' part, up to 22% too low (4)."}, "notes": ["The force constants are from frozen waves at 8 distinct wavevectors, on a superlattice that is at least 12 Å across.", "Its magnetic state has less symmetry than its space group, as has any distortion that comes with it, which can split modes, and where it makes two kinds of one named point, the softer is listed.", "The LO–TO splitting is from Born charges and ε∞ found by perturbation theory with PBEsol+U, on the crystal as relaxed in PBEsol+U, with a U of 4.38 eV on Mo, so the longitudinal modes and the highest frequency are less sure than the rest.", "The sums over the modes are given whether or not the crystal survives to each temperature, and leave out anharmonicity, thermal expansion and the spins' part.", "An instability between the calculated wavevectors could be missed, as could a weak one to a uniform strain.", "The Debye temperature is that of a Debye spectrum with the same mean frequency, and can lie far from the usual one, which rests on the sound waves.", "The dispersion's lines are in the reciprocal axes of the conventional cell, and run from Γ up to the wave that doubles the primitive cell. A point with * is interpolated, which is least sure for the lowest branches, and can make a real mode imaginary. At ζ = 0 the longitudinal modes have their shift for that direction. The moments make some equivalent directions unlike. Each line is only one of those, and its indices don't say which.", "Wavevectors q are in the reciprocal axes of the conventional cell.", "The remaining notes are on the crystal's structure and ground state.", "The gap in r²SCAN+U may be too narrow, but a U on Mo or W can also open a gap in a crystal that is really a metal.", "r²SCAN+U can choose the wrong magnetic order, or give one to a crystal that really has none.", "A U can give moments to a compound with one d electron that really has none, as it does the metal SrVO₃, and VO₂, whose ions really pair."], "caution": "Some of these results are doubtful; see the notes after them.", "values": {"has_imaginary_modes": null, "highest_frequency_cm-1": 875, "optical_frequencies_at_gamma_cm-1": [42, 57, 64, 71, 71, 80, 81, 91, 91, 91, 94, 94, 112, 114, 116, 122, 126, 140, 142, 147, 151, 160, 162, 185, 185, 194, 196, 203, 217, 218, 220, 222, 233, 236, 240, 249, 251, 255, 259, 270, 278, 289, 293, 301, 312, 315, 317, 319, 346, 346, 347, 359, 372, 380, 395, 402, 402, 403, 417, 422, 426, 426, 433, 435, 506, 511, 513, 562, 564, 569, 600, 601, 614, 619, 638, 650, 688, 702, 727, 760, 768, 782, 804, 825, 835, 853, 874], "frequencies_at_zone_boundary_cm-1": {"q = (1, 0, 0)": [7, 41, 44, 59, 61, 67, 74, 80, 84, 84, 85, 91, 94, 99, 104, 105, 106, 109, 119, 132, 136, 147, 155, 158, 160, 175, 179, 182, 190, 191, 197, 204, 213, 225, 228, 234, 241, 244, 252, 260, 265, 266, 268, 270, 283, 301, 314, 320, 321, 326, 346, 348, 355, 357, 372, 378, 380, 382, 396, 403, 412, 416, 421, 422, 424, 434, 440, 505, 511, 521, 564, 566, 596, 604, 606, 619, 623, 649, 675, 676, 729, 757, 771, 774, 786, 804, 827, 844, 866, 872], "q = (0, 0, 1/2)": [12, 51, 54, 56, 67, 72, 73, 74, 75, 78, 83, 85, 89, 97, 101, 110, 115, 118, 125, 131, 134, 135, 156, 159, 160, 167, 179, 180, 187, 208, 212, 215, 218, 221, 234, 239, 242, 246, 246, 248, 263, 272, 280, 287, 289, 297, 299, 299, 309, 311, 332, 349, 357, 366, 375, 385, 389, 400, 400, 404, 404, 408, 409, 428, 432, 433, 435, 507, 510, 542, 562, 566, 584, 589, 590, 626, 639, 650, 657, 685, 713, 760, 768, 781, 804, 807, 828, 840, 847, 874], "q = (1/2, 1/2, 1/2)": [39, 53, 66, 66, 68, 74, 80, 80, 82, 85, 90, 94, 99, 100, 108, 114, 117, 124, 127, 133, 138, 141, 152, 162, 166, 173, 177, 191, 195, 206, 207, 213, 217, 218, 222, 224, 234, 242, 248, 248, 251, 260, 269, 272, 292, 297, 300, 312, 313, 326, 334, 343, 346, 358, 363, 365, 386, 397, 404, 408, 413, 415, 424, 424, 432, 462, 465, 481, 492, 513, 548, 577, 590, 595, 599, 601, 603, 667, 684, 690, 705, 718, 792, 793, 800, 818, 828, 839, 853, 865], "q = (1, 0, 1/2)": [40, 45, 50, 59, 65, 70, 70, 74, 75, 85, 89, 93, 94, 98, 99, 99, 107, 111, 116, 126, 130, 142, 154, 157, 158, 166, 172, 178, 187, 204, 213, 218, 221, 221, 224, 241, 242, 243, 252, 258, 263, 266, 272, 278, 281, 289, 297, 310, 312, 315, 343, 344, 348, 367, 372, 382, 390, 396, 402, 406, 408, 411, 413, 423, 433, 434, 435, 506, 510, 532, 566, 568, 583, 589, 603, 606, 625, 675, 691, 693, 717, 757, 768, 771, 783, 811, 829, 834, 866, 872], "q = (1/2, 1/2, 0)": [42, 58, 65, 69, 72, 73, 77, 79, 82, 85, 87, 92, 94, 101, 106, 115, 116, 116, 130, 134, 139, 141, 163, 164, 172, 173, 182, 185, 188, 193, 207, 216, 220, 221, 222, 229, 232, 238, 241, 246, 254, 256, 271, 273, 290, 294, 310, 311, 313, 327, 338, 340, 348, 357, 361, 369, 382, 394, 396, 402, 413, 414, 431, 434, 442, 442, 472, 483, 511, 525, 538, 579, 590, 597, 601, 603, 616, 636, 676, 687, 707, 713, 788, 792, 807, 821, 834, 842, 846, 865]}, "dispersion_cm-1": {"(ζ, 0, 0)": {"ζ = 0": [0, 0, 0, 42, 57, 69, 71, 72, 80, 81, 91, 91, 91, 94, 98, 114, 114, 116, 122, 140, 142, 142, 147, 151, 160, 175, 185, 194, 196, 203, 209, 218, 220, 222, 224, 233, 236, 240, 251, 255, 259, 264, 274, 278, 293, 301, 312, 315, 315, 317, 342, 346, 347, 359, 364, 373, 380, 397, 402, 402, 403, 417, 422, 426, 430, 434, 435, 506, 511, 516, 562, 564, 600, 601, 614, 617, 638, 643, 650, 688, 724, 760, 768, 773, 782, 804, 830, 835, 865, 874], "ζ = 1/2*": [26, 28, 45, 51, 55, 67, 74, 78, 80, 82, 82, 89, 94, 98, 99, 108, 112, 114, 118, 136, 139, 141, 147, 157, 162, 178, 183, 183, 197, 199, 205, 214, 217, 218, 224, 234, 240, 242, 247, 259, 263, 265, 272, 279, 282, 299, 315, 318, 318, 324, 344, 346, 356, 358, 359, 376, 378, 397, 397, 400, 410, 414, 421, 425, 427, 434, 438, 506, 511, 518, 564, 564, 596, 604, 618, 618, 620, 645, 667, 680, 728, 759, 769, 774, 783, 804, 829, 839, 866, 873], "ζ = 1": [7, 41, 44, 59, 61, 67, 74, 80, 84, 84, 85, 91, 94, 99, 104, 105, 106, 109, 119, 132, 136, 147, 155, 158, 160, 175, 179, 182, 190, 191, 197, 204, 213, 225, 228, 234, 241, 244, 252, 260, 265, 266, 268, 270, 283, 301, 314, 320, 321, 326, 346, 348, 355, 357, 372, 378, 380, 382, 396, 403, 412, 416, 421, 422, 424, 434, 440, 505, 511, 521, 564, 566, 596, 604, 606, 619, 623, 649, 675, 676, 729, 757, 771, 774, 786, 804, 827, 844, 866, 872]}, "(0, ζ, 0)": {"ζ = 0": [0, 0, 0, 42, 64, 66, 71, 71, 80, 81, 91, 91, 91, 94, 98, 112, 114, 116, 125, 127, 140, 147, 151, 160, 162, 180, 185, 185, 194, 196, 203, 217, 219, 220, 222, 236, 239, 240, 249, 251, 255, 259, 270, 278, 289, 293, 303, 312, 317, 319, 320, 346, 346, 347, 373, 380, 386, 395, 402, 403, 407, 418, 426, 426, 433, 435, 452, 506, 511, 513, 564, 569, 598, 600, 601, 614, 619, 650, 670, 688, 702, 727, 760, 781, 804, 823, 825, 835, 853, 874], "ζ = 1/2*": [38, 57, 66, 68, 72, 73, 77, 79, 82, 86, 87, 93, 94, 98, 108, 110, 118, 120, 128, 136, 136, 143, 157, 163, 172, 175, 184, 186, 188, 199, 206, 215, 215, 218, 222, 229, 230, 239, 246, 248, 253, 257, 270, 274, 285, 304, 305, 311, 317, 324, 338, 341, 348, 351, 367, 370, 382, 388, 401, 401, 411, 421, 423, 437, 442, 443, 472, 483, 511, 525, 538, 579, 587, 596, 600, 603, 617, 650, 661, 687, 707, 713, 789, 793, 803, 826, 830, 842, 846, 865], "ζ = 1": [7, 41, 44, 59, 61, 67, 74, 80, 84, 84, 85, 91, 94, 99, 104, 105, 106, 109, 119, 132, 136, 147, 155, 158, 160, 175, 179, 182, 190, 191, 197, 204, 213, 225, 228, 234, 241, 244, 252, 260, 265, 266, 268, 270, 283, 301, 314, 320, 321, 326, 346, 348, 355, 357, 372, 378, 380, 382, 396, 403, 412, 416, 421, 422, 424, 434, 440, 505, 511, 521, 564, 566, 596, 604, 606, 619, 623, 649, 675, 676, 729, 757, 771, 774, 786, 804, 827, 844, 866, 872]}, "(0, 0, ζ)": {"ζ = 0": [0, 0, 0, 42, 57, 68, 71, 78, 80, 81, 91, 91, 92, 94, 106, 113, 114, 116, 122, 126, 140, 142, 147, 151, 160, 184, 185, 193, 194, 196, 203, 218, 220, 221, 231, 233, 236, 240, 251, 255, 259, 268, 278, 288, 293, 301, 312, 313, 315, 317, 331, 346, 347, 359, 373, 380, 383, 399, 402, 403, 403, 417, 422, 426, 426, 434, 435, 506, 511, 516, 562, 564, 576, 601, 614, 619, 638, 650, 683, 688, 709, 760, 768, 781, 796, 804, 827, 835, 854, 874], "ζ = 1/4*": [29, 31, 35, 46, 61, 63, 71, 74, 77, 83, 87, 89, 91, 97, 106, 112, 114, 117, 123, 126, 137, 140, 153, 154, 155, 178, 182, 191, 193, 198, 210, 216, 218, 225, 228, 235, 238, 245, 249, 252, 261, 271, 278, 288, 291, 294, 299, 305, 318, 319, 335, 345, 347, 369, 371, 382, 387, 398, 399, 403, 405, 413, 417, 424, 432, 434, 435, 506, 511, 526, 562, 567, 576, 596, 605, 623, 639, 650, 669, 686, 712, 760, 768, 781, 800, 805, 826, 841, 851, 874], "ζ = 1/2": [12, 51, 54, 56, 67, 72, 73, 74, 75, 78, 83, 85, 89, 97, 101, 110, 115, 118, 125, 131, 134, 135, 156, 159, 160, 167, 179, 180, 187, 208, 212, 215, 218, 221, 234, 239, 242, 246, 246, 248, 263, 272, 280, 287, 289, 297, 299, 299, 309, 311, 332, 349, 357, 366, 375, 385, 389, 400, 400, 404, 404, 408, 409, 428, 432, 433, 435, 507, 510, 542, 562, 566, 584, 589, 590, 626, 639, 650, 657, 685, 713, 760, 768, 781, 804, 807, 828, 840, 847, 874]}}, "density_of_states": {"bin_width_cm-1": 50, "percent_of_modes": [2, 13, 9, 8, 11, 8, 7, 6, 9, 2, 3, 4, 3, 3, 2, 3, 4, 2]}, "mean_frequency_cm-1": 345, "mean_frequency_by_element_cm-1": {"Ba": 89, "Mo": 253, "O": 423}, "debye_temperature_of_the_mean_frequency_K": 661, "widest_gap_cm-1": 9, "branch_groups": [{"branches": 67, "range_cm-1": [0, 472], "kinetic_energy_percent": {"O": 58, "Mo": 24, "Ba": 18}}, {"branches": 23, "range_cm-1": [481, 875], "kinetic_energy_percent": {"O": 91}}], "zero_point_energy_meV_per_atom": 64.1, "vibrational_free_energy_meV_per_atom": {"50 K": 64, "100 K": 61, "200 K": 50, "298 K": 30, "600 K": -65, "1000 K": -247}, "vibrational_entropy_J_per_K_mol_atoms": {"50 K": 2.3, "100 K": 6.8, "200 K": 15.4, "298 K": 22.4, "600 K": 37.4, "1000 K": 49.5}, "isochoric_heat_capacity_J_per_K_mol_atoms": {"50 K": 4.2, "100 K": 9.2, "200 K": 15.8, "298 K": 19.3, "600 K": 23.1, "1000 K": 24.2}, "isochoric_specific_heat_at_298_K_J_per_g_K": 0.4, "mean_on_site_force_constant_N_per_m": {"Ba": 79, "Mo": 548, "O": 215}, "rms_displacement_along_one_axis_at_298_K_Å": null, "rms_displacement_along_one_axis_at_0_K_Å": null, "rms_displacement_by_axis_at_298_K_Å": null}, "structure": {"cell": {"a": 18.464, "b": 6.118, "c": 7.851, "beta": 113.03}, "sites": [["Ba", "4i", 0.1088, 0, 0.7203], ["Ba", "4i", 0.2106, 0, 0.3123], ["Mo", "4g", 0, 0.2384, 0], ["Mo", "4i", 0.3161, 0, 0.9856], ["Mo", "4i", 0.4215, 0, 0.5423], ["O", "4e", 0.25, 0.25, 0], ["O", "4h", 0, 0.2992, 0.5], ["O", "4i", 0.024, 0, 0.1807], ["O", "4i", 0.2735, 0, 0.7375], ["O", "4i", 0.3681, 0, 0.2473], ["O", "4i", 0.473, 0, 0.8014], ["O", "8j", 0.1027, 0.2672, 0.0194], ["O", "8j", 0.1427, 0.2744, 0.4819]], "relaxed_in": "r²SCAN+U (U = 2.7 eV on Mo)", "starting_structure": "a calculated one from the Alexandria database"}, "ground_state": {"method": "r²SCAN+U", "program": "dft", "energy_above_hull_meV_per_atom": 90, "magnetic_order": "antiferromagnetic"}, "notes_on_the_results": {"notes": ["The mode of 7 cm⁻¹ at the zone-boundary point q = (1, 0, 0) is within the calculation's noise of zero, and so might be imaginary.", "The optical frequencies at Γ are without the shift of the longitudinal modes, which takes none above the highest.", "The zone's boundary is listed only where a wave doubles the cell. The softest mode there has 59% of its kinetic energy on O, 26% on Ba and 15% on Mo. O moves furthest.", "A mode at Γ or on the zone's boundary is too soft, beside the calculation's noise, to be sure of its frequency or that it's real, so the displacements are unsettled and may be far off, and the sums at 50 to 200 K are less sure than the rest.", "The forces are those of its calculated antiferromagnetic order at 0 K.", "The remaining notes are on the crystal's structure and ground state.", "A U works against bonds between atoms of Mo or W, and favours moments in their place. In this crystal, atoms of Mo or W have moments, and their polyhedra share edges or faces. Not all such neighbours really bond. But if these do, their moments, their couplings and the gap may be false, and a form with shorter bonds may be more stable. An oxide may also seem much more stable than it is: of 36 with such moments, the U lowered the energy above the hull in 28, and by over 100 meV per atom in 11."]}, "run_times": {"this_property": ["r²SCAN+U single point, 421 runs (spin-polarised): from 67 s (30 atoms, 96 k-points) to 6.6 min (60 atoms, 48 k-points) on 16 vCPUs, summing to 23 h.", "PBEsol+U single point, 3 runs (30 atoms, spin-polarised): from 15 s (36 k-points) to 2.5 min (96 k-points) on 16 vCPUs, summing to 3.2 min.", "PBEsol+U search for the lowest filling of the orbitals (30 atoms, 8 k-points, spin-polarised, light settings): 3.0 min on 4 vCPUs (Intel Xeon).", "PBEsol+U relaxation (30 atoms, 36 k-points, spin-polarised, 9 steps): 63 s on 16 vCPUs (Intel Xeon).", "PBEsol+U single point with band energies, 3 runs (30 atoms, 96 k-points, spin-polarised): from 61 s (bands at 15 k-points) to 1.8 min (bands at 146 k-points) on 16 vCPUs, summing to 3.8 min.", "PBEsol+U DFPT permittivity and Born charges with their ground state (30 atoms, 80 k-points, further k-points of its own for the field's response, spin-polarised): 7.0 min on 16 vCPUs (Intel Xeon).", "phonopy, phonon spectrum and thermal properties from given force constants (30 atoms): 56 s on 4 vCPUs (Intel Xeon).", "phonopy, phonon density of states from given force constants (30 atoms): 20 s on 4 vCPUs (Intel Xeon).", "phonopy, phonon dispersion from given force constants (30 atoms): 3 s on 4 vCPUs (Intel Xeon).", "Together these used 374 vCPU-hours."]}}